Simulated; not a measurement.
{"formula": "C15H14N2O6", "space_group": "P-1", "property": "effective masses", "method": {"name": "r²SCAN+rVV10 without spin–orbit coupling or phonons, as the bare bands' conductivity masses, averaged over each edge's carriers at 300 K", "program": "The DFT code and BoltzTraP2 26.3.1"}, "notes": ["A carrier's mass is the harmonic mean over directions.", "The distance to the next band is the least at one k-point, among the states within 0.1 eV of the edge.", "A density-of-states mass gives the effective density of states at 300 K, and can lie under the conductivity mass where a band isn't parabolic.", "Values are capped at 50 mₑ. A heavier mass is only rough, and the interpolation's noise can make it far too light.", "Coordinates of k are in the reciprocal axes of the conventional cell.", "The remaining notes are on the crystal's structure and ground state.", "In a crystal of molecules, the gap in r²SCAN+rVV10 was typically 35 to 45% narrower than by G₀W₀ in our tests."], "structure": {"cell": {"a": 7.126, "b": 8.954, "c": 10.992, "alpha": 73.4, "beta": 80, "gamma": 74.29}, "sites": [["C", "2i", 0.0131, 0.2152, 0.3863], ["C", "2i", 0.0684, 0.7107, 0.5159], ["C", "2i", 0.0751, 0.881, 0.653], ["C", "2i", 0.2317, 0.8391, 0.0357], ["C", "2i", 0.2491, 0.7352, 0.4526], ["C", "2i", 0.2481, 0.6178, 0.2756], ["C", "2i", 0.2545, 0.9041, 0.5889], ["C", "2i", 0.2617, 0.4069, 0.8864], ["C", "2i", 0.3407, 0.8332, 0.4893], ["C", "2i", 0.3973, 0.2386, 0.9234], ["C", "2i", 0.4002, 0.5677, 0.1718], ["C", "2i", 0.4019, 0.471, 0.774], ["C", "2i", 0.4204, 0.7145, 0.0542], ["C", "2i", 0.4275, 0.187, 0.7976], ["C", "2i", 0.4529, 0.3444, 0.6955], ["H", "2i", -0.0071, 0.6367, 0.4904], ["H", "2i", 0.0042, 0.9374, 0.7292], ["H", "2i", 0.0053, 0.9071, 0.9453], ["H", "2i", 0.1221, 0.4074, 0.8582], ["H", "2i", 0.1527, 0.219, 0.7658], ["H", "2i", 0.2318, 0.4717, 0.9608], ["H", "2i", 0.3262, 0.9782, 0.6184], ["H", "2i", 0.345, 0.1528, 1.0052], ["H", "2i", 0.3571, 0.5942, 0.7187], ["H", "2i", 0.3655, 0.4717, 0.1443], ["H", "2i", 0.3626, 0.3722, 0.6176], ["H", "2i", 0.4431, 0.9104, 0.2073], ["H", "2i", 0.4576, 0.6696, 0.9686], ["H", "2i", 0.4811, 0.8522, 0.4408], ["O", "2i", 0.0723, 0.6241, 0.2845], ["O", "2i", 0.1264, 0.8164, 0.959], ["O", "2i", 0.1789, 0.9482, 0.0905], ["O", "2i", 0.2583, 0.2082, 0.2191], ["O", "2i", 0.2682, 0.1312, 0.7806], ["O", "2i", 0.3036, 0.2856, 0.379], ["N", "2i", 0.2045, 0.2383, 0.3236], ["N", "2i", 0.3411, 0.661, 0.3546]], "relaxed_in": "r²SCAN+rVV10", "starting_structure": "a measured one from the Crystallography Open Database"}, "values": {"electron_mass_mₑ": 6.8, "electron_masses_by_direction_mₑ": {"along a": 2.3, "at 14° from the normal to the ac plane": "over 50", "normal to the ab plane": "over 50"}, "electron_density_of_states_mass_mₑ": 9.1, "effective_density_of_conduction_states_at_300_K_per_cm3": 6.9e+20, "conduction_bottom_at": "zone-boundary point k = (0, 0.5, 0.5)", "distance_to_the_next_conduction_band_eV": 0.09, "hole_mass_mₑ": 8.4, "hole_masses_by_direction_mₑ": {"at 12° from [1−10]": 4.3, "at 19° from a": 9.7, "at 7° from the normal to the ab plane": 43}, "hole_density_of_states_mass_mₑ": 6.5, "effective_density_of_valence_states_at_300_K_per_cm3": 4.1e+20, "valence_top_at": "zone-boundary point k = (0, 0.5, 0)", "distance_to_the_next_valence_band_eV": 0.05}, "ground_state": {"method": "r²SCAN+rVV10", "program": "dft", "energy_above_hull_meV_per_atom": 288, "magnetic_order": "none"}, "notes_on_the_results": {"notes": ["The conduction band comes within 0.02 eV of its bottom at the zone-boundary point k = (0, 0.5, 0) too.", "Electrons, whose edge lies at the zone-boundary point k = (0, 0.5, 0.5): 2.28 mₑ along a, 280 at 14° from the normal to the ac plane and 5000 normal to the ab plane, with a harmonic mean of 6.78. Their band comes within 0.02 eV of that edge at the zone-boundary point k = (0, 0.5, 0), where the gap counts as direct. Their density-of-states mass, with all bands and valleys, is 9.10 mₑ. At the edge's own wavevector, the next band lies 0.11 eV higher. Among the states within 0.1 eV of the edge, that vertical distance falls to about 0.09 eV."], "on_the_method": {"known_error": "We have no test on crystals of molecules or on bands as narrow as its electrons' and holes', whose masses depend strongly on the functional, and whose real carriers often hop as small polarons."}}, "run_times": {"this_property": ["r²SCAN+rVV10 single point with band energies, 6 runs (74 atoms, 18 k-points): from 11 s (bands at 1 k-point) to 2.1 min (bands at 320 k-points) on 16 vCPUs (Intel Xeon), summing to 5.7 min.", "BoltzTraP2, band interpolation and Boltzmann transport (74 atoms, 4 bands, 305 irreducible k-points): 2 s on 4 vCPUs (AMD EPYC).", "Together these used 91 vCPU-minutes."]}}